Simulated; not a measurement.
{"formula": "KAs4O6I", "space_group": "P6/mmm", "property": "point defect", "of": {"defect": "I vacancy"}, "method": {"name": "r²SCAN+rVV10 supercell at one k-point, searched from several starting structures in PBEsol, corrected for its size, and set against HSE06's band edges", "program": "VASP 6.6.1, with our DFT code for the band edges and the permittivity, and pydefect 0.10.1 for the correction", "known_error": "Seven anion vacancies' levels were 0.6 eV from measured ones on average; formation energies were 0.5 eV off for Schottky and Frenkel pairs, nearly all in halides, and a like calculation of neutral oxygen vacancies was 0.8 eV off."}, "notes": ["Charges from +1 to −3 were calculated, in a supercell of 48 atoms whose images lie 10.4 Å apart. There, at one mean-value k-point, away from Γ, VASP relaxed eleven defect structures with PBEsol, and then, with r²SCAN+rVV10, the best at each charge that the defect held. A relaxation stops, often at its first step in the second functional, once it is predicted to gain under 4 meV more in the first or 8 meV in the second, and that gain is counted. One that runs out of steps may have up to 50 meV left. The size correction (after Kumagai and Oba) uses a static permittivity of 7.1 to 11.7 by axis.", "The remaining notes are on the crystal's structure and ground state.", "The gap in r²SCAN+rVV10 is typically 20 to 30% too narrow, by our tests."], "caution": "Some of these results are doubtful; see the notes after them.", "values": {"stable_charges": null, "transition_levels": null, "formation_energy_with_fermi_level_at_valence_band_top_eV": null, "formation_energy_with_fermi_level_in_mid_gap_eV": null}, "structure": {"cell": {"a": 5.276, "c": 9.009}, "sites": [["K", "1a", 0, 0, 0], ["As", "4h", "1/3", "2/3", 0.2837], ["O", "6i", 0.5, 0, 0.1755], ["I", "1b", 0, 0, 0.5]], "relaxed_in": "r²SCAN+rVV10", "starting_structure": "a measured one from the Crystallography Open Database"}, "ground_state": {"method": "r²SCAN+rVV10", "program": "our DFT code", "energy_above_hull_meV_per_atom": 0, "magnetic_order": "none"}, "notes_on_the_results": {"notes": ["The band edges are HSE06's, by our DFT code, 3.6 eV apart. Aligned by the mean electrostatic potential, HSE06's valence-band top lies 0.33 eV below r²SCAN+rVV10's, and its conduction-band bottom 0.32 eV above r²SCAN+rVV10's, whose gap is 2.98 eV with the supercell's settings. These values leave out spin–orbit coupling, which narrows the ground state's gap by 0.06 eV. Unless it is said below, a deep level stays put while those edges move, so its depth changes by that edge's shift.", "The defect's levels aren't settled, since at a charge of −2 and −3 the whole cell rearranged. Started from the same rearrangement, the perfect supercell gains nothing that matters in PBEsol, so the rearrangement is the defect's own, and reaches too far for this cell.", "The study goes on without counting those runs of the defect, so none of the numbers below is settled. As the Fermi level rises through the gap, the defect's charge goes from +1 to 0, then −1. (+1/0) lies 2.65 eV above the valence-band top and 0.99 eV below the conduction-band bottom: its electron traps itself on and around one As (one with 3 O neighbours). That comes from the closed shell's own orbital, counted from the band edge, which avoids the self-interaction that spreads such a carrier. This level moves with that edge, so HSE06's shift is no part of its depth. (0/−1) lies 2.75 eV above the valence-band top and 0.88 eV below the conduction-band bottom. A missing state could only deepen the donor level.", "At a charge of +1, its 12 nearest As (at first 3.62 Å away) move by under 0.05 Å on average, and its 12 nearest O (at first 3.94 Å away) move by under 0.05 Å on average. At a charge of −1, its 12 nearest As (at first 3.62 Å away) move by up to 0.1 Å outwards and 0.4 Å inwards, and its 12 nearest O (at first 3.94 Å away) move by up to 0.1 Å outwards and 0.4 Å inwards. At a charge of 0 the defect has the trapped electron. 48% of its orbital is on one As, with 36% in all on three O nearby. The As's 3 bonds to O, of 1.81 Å, lengthen by between 0.03 and 0.44 Å. The As moves 0.34 Å relative to those neighbours.", "Formation energy, not settled: 0.98 eV with the Fermi level in mid-gap (−0.83 eV at the valence-band top and 0.93 eV at the conduction-band bottom), under the conditions of growth that favour the defect most, with a chemical potential, counted from the element at 0 K, of −1.35 eV for I, in equilibrium with elemental As, solid As₂O₃ from the Materials Project and solid KAsO₂ from the Materials Project. Under the conditions that favour it least, it costs 0.29 eV more. Where the energy is below zero, the defect would form until it had moved the Fermi level.", "At a charge of 0 the defect can capture a hole from the valence-band top, which frees 2.65 eV. Its luminescence isn't settled, since its levels aren't, so these numbers are only for information. The atoms then move, by 3.6 amu^½ Å in mass-weighted distance, and give 1.53 eV to phonons, so the emission peaks at 1.12 eV. Of that relaxation, 0.26 eV is the correction for the cell's size, mostly for the ions' polarisation beyond it. The motion and its forces are only those within the cell. By the forces that set off that motion, the phonons' mean energy is 42 meV, and so the Huang–Rhys factor is 36. That makes the band 0.60 eV wide at half its height in the cold, and 0.73 eV at 300 K. The two states' parabolas cross 0.20 eV up, which is the classical barrier to capture without light. Any error in HSE06's gap passes into these energies.", "At a charge of −2 and −3 at least one starting structure didn't settle, or rearranged the whole cell, and is left out.", "These further numbers aren't settled. States at a charge of −2 and −3 aren't counted, since the whole cell rearranged. If they are counted, then by r²SCAN+rVV10's own states, at +1, 0, −1, −2 and −3, without the trapped one, (−1/−3) lies 0.88 eV below the conduction-band bottom, and the uncounted state at a charge of −2 misses being stable by 0.37 eV."]}, "run_times": {"this_property": ["Our DFT code, r²SCAN single point, 2 runs (12 atoms): 7 s (75 k-points) and 7 s (196 k-points) on 4 vCPUs (AMD EPYC).", "Our DFT code, r²SCAN single point with band energies, 3 runs (12 atoms, 75 k-points): from 7 s (bands at 9 k-points) to 13 s (bands at 49 k-points) on 4 vCPUs (AMD EPYC), summing to 28 s.", "Our DFT code, HSE06 single point with band energies (12 atoms, 32 k-points, bands at 2 k-points): 33 s on 16 vCPUs (AMD EPYC).", "Our DFT code, r²SCAN single point with band energies (12 atoms, 144 k-points, bands at 4 k-points): 10 s on 4 vCPUs (AMD EPYC).", "Our DFT code, r²SCAN DFPT Γ-point phonons, permittivity and Born charges with their ground state (12 atoms, 75 k-points, further k-points of its own for the field's response): 26 s on 16 vCPUs (AMD EPYC).", "pydefect, finite-size charge corrections, 17 runs: 2 to 3 s each on 4 vCPUs, summing to 36 s.", "Its runs, timed or not, include those on the perfect crystal, and any on an element, but not those behind its hull of competing phases."]}}